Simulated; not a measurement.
{"formula": "Ga2O3", "crystal": "β-Ga2O3", "space_group": "C2/m", "property": "how much a point defect lowers the lattice thermal conductivity", "of": {"defect": "S on O's site", "site": "4i (0.1647, 0, 0.6094)", "charge": 0, "unpaired_electrons": 0, "guest's_distance_from_that_site_in_r²SCAN_Å": 0.42, "masses_amu": {"S": 32.1, "O": 16.0}, "1e20_per_cm3_as_percent_of_the_atoms": 0.11}, "series": ["Defects on O's site in β-Ga2O3, at a charge of 0, as scatterers of heat", "S on O's site in β-Ga2O3, at each charge, as a scatterer of heat", "S on O's site in different crystals, at a charge of 0, as a scatterer of heat"], "method": {"programs": "VASP 6.6.1 for the forces, phono3py 4.13 for three-phonon scattering and the Boltzmann equation, FourPhonon 1.3 for four-phonon scattering, and our own scripts for the sum over the three lowest branches, isotope scattering (by Tamura's formula), relaxations, force constants and T-matrix", "steps": ["The defect's spin and starting structure were taken from a separate search of ours in VASP, among several structures.", "It was relaxed in r²SCAN in supercells of 90 and 160 sites, and from r²SCAN's structure in HSE06 and in PBEsol in 90, each at that method's own lattice constants. Its distances and stretching constants are given for the large supercell in r²SCAN, and for the small one in the other two.", "In each of those, force constants were calculated for the guest and its first neighbours, and for any far-moved or spin-bearing atoms and their neighbours, by moves of ±0.02 Å, with symmetry used for equivalent atoms. In r²SCAN's small supercell that was done for the nearest 19 atoms, out to about the second neighbours, and every method takes the outer ones' part from there. HSE06 and PBEsol take the change from the small supercell to the large one from r²SCAN. Further out, to about 9 Å, the change in the force constants comes from the defect's strain and the pure crystal's third-order constants.", "Each phonon's rate of scattering is the T-matrix's, which holds to all orders for one defect in an endless crystal (after Mingo and others, 2010). It's averaged over the defect's orientations, multiplied by the concentration, and added to the phonon's other rates. A rate that is given for a frequency is a weighted mean over the phonons within about 12% of it, each scaled to it as the fourth power (or within about 20% and as the square, for the pure crystal's). So near a sharp resonance it can be far from the rate at that very frequency. Mass and bonds interfere, so their separate parts don't add up to the whole. A resonance here is a frequency at which one scattering channel's phase shift rises through an odd multiple of π/2, where that channel scatters as strongly as it can. It may be sharp or very broad, and is counted only if the shift goes on by at least 0.1π before it falls back. The shifts are found with the crystal's spectrum smoothed over about 0.2% of its highest frequency, so a resonance that needs a sharper feature of that spectrum, such as a flat band's edge, isn't counted. In 200 tests on coarser grids of frequencies and wavevectors, 96% gave the same result within 3%. In the others the lowest resonance moved by up to 60%, or was found on only one grid.", "The pure crystal was relaxed in each method, at 0 K and with no thermal expansion. HSE06's was relaxed in r²SCAN with the hybrid's change in the forces and stress added, as found in a supercell of 90 atoms.", "Its harmonic force constants come from moving each atom by ±0.02 Å, in r²SCAN in a supercell of 160 atoms. HSE06's and PBEsol's are those, plus the method's own difference from r²SCAN in 90 atoms. Each supercell has one k-point, away from Γ, and a cutoff of 420 eV. The dipoles' long-range part has VASP's Born charges in PBEsol, and the electronic permittivity in r²SCAN from our DFT code. It's multiplied by 1.05 in HSE06 and 0.91 in PBEsol, as fitted to their distant force constants.", "Its third- and fourth-order constants were fitted to the forces in small, randomly shaken supercells, in r²SCAN and in PBEsol. HSE06 has no fit of its own. It takes r²SCAN's, with the third order multiplied by 0.99, the ratio of the two methods' cubic forces in one shaken supercell.", "The conductivity is the lattice's alone, with three-phonon, four-phonon and natural isotope scattering, and is a mean over directions unless one is named. Relaxation times were summed over a mesh of 2,990 wavevectors, except in the three lowest branches, which our own script summed over 6,000 distinct ones that crowd towards Γ. There the three- and four-phonon rates are interpolated, with the three-phonon ones near Γ calculated on meshes two and four times as fine. For longer waves than were calculated, both are taken to fall as the square of the frequency. What the full solution of the Boltzmann equation adds to the relaxation times' result was taken from a mesh of 126 wavevectors, and the tunnelling between branches was added."], "known_error": "This method missed our pass mark against measurements at 300 K. For 11 impurities that give few free carriers, r²SCAN's added thermal resistivity is typically off by a factor of 1.6, either way, where the mark was 1.5. The worst three are off by 2.5 to 3, and the conductivity itself typically by 22%. Of 21 pairs of their samples that differ clearly, 15 are in the right order. A twelfth impurity gave no result. No oxide is in that check. The change in the force constants is cut off beyond the nearest atoms, in every method alike. Against r²SCAN's own forces for a frozen sound wave, on ten dopants, that put the bonds' part of the scattering off by about 10% in the middle of the acoustic band, and by a typical factor of 1.5 (2.7 at worst) at the lowest frequencies tested, either way. Against published calculations of 12 defects, r²SCAN's added resistivity is within 40% for nine. For three shallow dopants it's about two to four times smaller than theirs, which we haven't explained."}, "results": {"r²SCAN": {"mean_conductivity_at_300_K_W_per_m_K": {"pure": 19.0, "1e17 per cm³": 19.0, "1e18 per cm³": 19.0, "1e19 per cm³": 18.9, "1e20 per cm³": 17.7, "1e21 per cm³": 13.0}, "defects_per_cm3_that_lower_it_by": {"a tenth": 1.6e+20, "half": "over 1e21"}, "with_1e20_defects_per_cm3": {"fall_at_300_K_percent": 7.0, "added_thermal_resistivity_at_300_K_m_K_per_kW": 3.9, "conductivity_at_300_K_with_part_of_the_scattering_W_per_m_K": {"the change of mass alone": 18.8, "the change of the bonds alone": 17.8}, "other_conductivities_W_per_m_K": {"along a, at 300 K": {"pure": 14.1, "with_defects": 13.4}, "along b, at 300 K": {"pure": 24.5, "with_defects": 22.2}, "across a and b, at 300 K": {"pure": 18.6, "with_defects": 17.6}, "at 200 K": {"pure": 32.5, "with_defects": 28.8}, "at 400 K": {"pure": 13.6, "with_defects": 12.9}, "at 600 K": {"pure": 8.71, "with_defects": 8.44}, "with boundaries that limit free paths to 20 nm, at 300 K": {"pure": 6.17, "with_defects": 5.71}, "with boundaries that limit free paths to 100 nm, at 300 K": {"pure": 10.2, "with_defects": 9.29}, "with boundaries that limit free paths to 1000 nm, at 300 K": {"pure": 15.0, "with_defects": 13.8}}, "below_which_half_of_the_heat_is_carried_by_relaxation_times_at_300_K": {"frequency_THz": {"pure": 2.3}, "free_path_nm": {"pure": 79}}, "mean_scattering_rates_of_phonons_at_300_K_per_ns": {"1 THz": {"by_the_defects": 0.068, "by_their_mass_alone": 0.0041, "by_their_bonds_alone": 0.062, "in_the_pure_crystal": 16}, "1.5 THz": {"by_the_defects": 0.39, "by_their_mass_alone": 0.021, "by_their_bonds_alone": 0.36, "in_the_pure_crystal": 36}, "2 THz": {"by_the_defects": 1.8, "by_their_mass_alone": 0.075, "by_their_bonds_alone": 1.7, "in_the_pure_crystal": 63}, "3 THz": {"by_the_defects": 11, "by_their_mass_alone": 0.32, "by_their_bonds_alone": 11, "in_the_pure_crystal": 130}, "4 THz": {"by_the_defects": 50, "by_their_mass_alone": 3.1, "by_their_bonds_alone": 44, "in_the_pure_crystal": 210}, "6 THz": {"by_the_defects": 51, "by_their_mass_alone": 12, "by_their_bonds_alone": 48, "in_the_pure_crystal": 320}}}, "lowest_resonance": "none up to 7.8 THz, below which over 90% of the pure crystal's heat is carried", "the_guest's_neighbours": [{"to": "1 Ga", "distance_Å": 2.18, "stretching_constant_eV_per_Å2": 11.1}, {"to": "2 Ga", "distance_Å": 2.28, "stretching_constant_eV_per_Å2": 7.3}], "O's_neighbours_in_the_pure_crystal": [{"to": "1 Ga", "distance_Å": 1.84, "stretching_constant_eV_per_Å2": 13.4}, {"to": "2 Ga", "distance_Å": 1.95, "stretching_constant_eV_per_Å2": 6.1}], "principal_stiffnesses_against_moving_that_atom_alone_eV_per_Å2": {"S": [10.4, 13.8, 23.5], "O in the pure crystal": [6.2, 15.0, 27.0]}}, "HSE06": {"mean_conductivity_at_300_K_W_per_m_K": {"pure": 16.4, "1e17 per cm³": 16.4, "1e18 per cm³": 16.4, "1e19 per cm³": 16.3, "1e20 per cm³": 15.4, "1e21 per cm³": 11.4}, "defects_per_cm3_that_lower_it_by": {"a tenth": 1.7e+20, "half": "over 1e21"}, "with_1e20_defects_per_cm3": {"fall_at_300_K_percent": 6.6, "added_thermal_resistivity_at_300_K_m_K_per_kW": 4.3, "conductivity_at_300_K_with_part_of_the_scattering_W_per_m_K": {"the change of mass alone": 16.3, "the change of the bonds alone": 15.4}, "other_conductivities_W_per_m_K": {"along a, at 300 K": {"pure": 12.1, "with_defects": 11.5}, "along b, at 300 K": {"pure": 20.9, "with_defects": 19.0}, "across a and b, at 300 K": {"pure": 16.3, "with_defects": 15.5}, "at 200 K": {"pure": 27.7, "with_defects": 24.7}, "at 400 K": {"pure": 11.8, "with_defects": 11.2}, "at 600 K": {"pure": 7.61, "with_defects": 7.4}, "with boundaries that limit free paths to 20 nm, at 300 K": {"pure": 5.65, "with_defects": 5.25}, "with boundaries that limit free paths to 100 nm, at 300 K": {"pure": 9.04, "with_defects": 8.28}, "with boundaries that limit free paths to 1000 nm, at 300 K": {"pure": 13.1, "with_defects": 12.0}}, "below_which_half_of_the_heat_is_carried_by_relaxation_times_at_300_K": {"frequency_THz": {"pure": 2.2}, "free_path_nm": {"pure": 74}}, "mean_scattering_rates_of_phonons_at_300_K_per_ns": {"1 THz": {"by_the_defects": 0.081, "by_their_mass_alone": 0.004, "by_their_bonds_alone": 0.076, "in_the_pure_crystal": 21}, "1.5 THz": {"by_the_defects": 0.51, "by_their_mass_alone": 0.021, "by_their_bonds_alone": 0.49, "in_the_pure_crystal": 47}, "2 THz": {"by_the_defects": 2.7, "by_their_mass_alone": 0.076, "by_their_bonds_alone": 2.7, "in_the_pure_crystal": 82}, "3 THz": {"by_the_defects": 15, "by_their_mass_alone": 0.31, "by_their_bonds_alone": 15, "in_the_pure_crystal": 160}, "4 THz": {"by_the_defects": 61, "by_their_mass_alone": 2.4, "by_their_bonds_alone": 56, "in_the_pure_crystal": 280}, "6 THz": {"by_the_defects": 54, "by_their_mass_alone": 13, "by_their_bonds_alone": 50, "in_the_pure_crystal": 380}}}, "lowest_resonance": "none up to 7.9 THz, below which over 90% of the pure crystal's heat is carried", "the_guest's_neighbours": [{"to": "1 Ga", "distance_Å": 2.18, "stretching_constant_eV_per_Å2": 11.2}, {"to": "2 Ga", "distance_Å": 2.27, "stretching_constant_eV_per_Å2": 7.5}], "O's_neighbours_in_the_pure_crystal": [{"to": "1 Ga", "distance_Å": 1.83, "stretching_constant_eV_per_Å2": 12.9}, {"to": "2 Ga", "distance_Å": 1.94, "stretching_constant_eV_per_Å2": 5.8}], "principal_stiffnesses_against_moving_that_atom_alone_eV_per_Å2": {"S": [10.4, 13.9, 23.4], "O in the pure crystal": [6.4, 15.1, 26.9]}}, "PBEsol": {"mean_conductivity_at_300_K_W_per_m_K": {"pure": 17.2, "1e17 per cm³": 17.2, "1e18 per cm³": 17.2, "1e19 per cm³": 17.1, "1e20 per cm³": 16.1, "1e21 per cm³": 11.8}, "defects_per_cm3_that_lower_it_by": {"a tenth": 1.6e+20, "half": "over 1e21"}, "with_1e20_defects_per_cm3": {"fall_at_300_K_percent": 6.7, "added_thermal_resistivity_at_300_K_m_K_per_kW": 4.1, "conductivity_at_300_K_with_part_of_the_scattering_W_per_m_K": {"the change of mass alone": 17.0, "the change of the bonds alone": 16.1}, "other_conductivities_W_per_m_K": {"along a, at 300 K": {"pure": 12.5, "with_defects": 11.9}, "along b, at 300 K": {"pure": 22.4, "with_defects": 20.4}, "across a and b, at 300 K": {"pure": 16.8, "with_defects": 15.9}, "at 200 K": {"pure": 29.1, "with_defects": 25.9}, "at 400 K": {"pure": 12.3, "with_defects": 11.8}, "at 600 K": {"pure": 7.93, "with_defects": 7.7}, "with boundaries that limit free paths to 20 nm, at 300 K": {"pure": 5.83, "with_defects": 5.42}, "with boundaries that limit free paths to 100 nm, at 300 K": {"pure": 9.48, "with_defects": 8.69}, "with boundaries that limit free paths to 1000 nm, at 300 K": {"pure": 13.8, "with_defects": 12.7}}, "below_which_half_of_the_heat_is_carried_by_relaxation_times_at_300_K": {"frequency_THz": {"pure": 2.2}, "free_path_nm": {"pure": 72}}, "mean_scattering_rates_of_phonons_at_300_K_per_ns": {"1 THz": {"by_the_defects": 0.08, "by_their_mass_alone": 0.0047, "by_their_bonds_alone": 0.074, "in_the_pure_crystal": 18}, "1.5 THz": {"by_the_defects": 0.47, "by_their_mass_alone": 0.024, "by_their_bonds_alone": 0.44, "in_the_pure_crystal": 40}, "2 THz": {"by_the_defects": 2.4, "by_their_mass_alone": 0.09, "by_their_bonds_alone": 2.4, "in_the_pure_crystal": 70}, "3 THz": {"by_the_defects": 16, "by_their_mass_alone": 0.37, "by_their_bonds_alone": 16, "in_the_pure_crystal": 140}, "4 THz": {"by_the_defects": 52, "by_their_mass_alone": 4.2, "by_their_bonds_alone": 46, "in_the_pure_crystal": 230}, "6 THz": {"by_the_defects": 51, "by_their_mass_alone": 14, "by_their_bonds_alone": 49, "in_the_pure_crystal": 350}}}, "lowest_resonance": "none up to 7.5 THz, below which over 90% of the pure crystal's heat is carried", "the_guest's_neighbours": [{"to": "1 Ga", "distance_Å": 2.18, "stretching_constant_eV_per_Å2": 10.6}, {"to": "2 Ga", "distance_Å": 2.27, "stretching_constant_eV_per_Å2": 7.1}], "O's_neighbours_in_the_pure_crystal": [{"to": "1 Ga", "distance_Å": 1.84, "stretching_constant_eV_per_Å2": 12.4}, {"to": "2 Ga", "distance_Å": 1.95, "stretching_constant_eV_per_Å2": 5.7}], "principal_stiffnesses_against_moving_that_atom_alone_eV_per_Å2": {"S": [9.9, 12.7, 21.7], "O in the pure crystal": [5.6, 13.9, 25.0]}}}, "agreement": "At 300 K, 1e20 of these defects per cm³ lower the mean conductivity by 7% in r²SCAN, 6.6% in HSE06 and 6.7% in PBEsol. So the methods agree closely on the added resistivity, whose largest value is 1.09 times the smallest. Beside that of the O that it replaces, the guest's mean stiffness is 1% lower in r²SCAN, 1% lower in HSE06 and the same in PBEsol. In every method the change of the bonds alone scatters more than that of mass. None of them has a resonance in the range that was searched.", "structure": {"host": {"cell_in_Å": {"r²SCAN": {"a": 12.276, "b": 3.047, "c": 5.822, "β": 103.8}, "HSE06": {"a": 12.285, "b": 3.042, "c": 5.807, "β": 103.736}, "PBEsol": {"a": 12.273, "b": 3.049, "c": 5.811, "β": 103.733}}, "sites_in_r²SCAN": [["Ga", "4i", 0.0907, 0.0, 0.295], ["Ga", "4i", 0.3412, 0.0, 0.1853], ["O", "4i", 0.1647, 0.0, 0.6094], ["O", "4i", 0.1733, 0.0, 0.0629], ["O", "4i", 0.4963, 0.0, 0.7561]], "starting_structure": "a measured one from the Crystallography Open Database"}, "the_guest's_place_in_r²SCAN_as_fractions_of_the_cell": [0.196, 0.0, 0.589], "nearby_atoms_in_r²SCAN_in_Å_from_the_guest_with_x_along_a_and_y_in_the_plane_of_a_and_b": [["S", 0.0, 0.0, 0.0], ["Ga", -0.98, 0.0, -1.95], ["Ga", -0.8, -1.62, 1.38], ["Ga", -0.8, 1.62, 1.38], ["O", 1.16, -1.58, 2.05], ["O", 1.16, 1.58, 2.05], ["O", 2.1, -1.55, -1.15], ["O", 2.1, 1.55, -1.15], ["O", -0.93, 0.0, 2.73], ["Ga", 2.44, -1.52, 0.66], ["Ga", 2.44, 1.52, 0.66], ["O", 0.48, 0.0, -3.08], ["O", -0.42, 3.09, 0.13], ["O", -0.42, -3.09, 0.13], ["O", -1.92, -1.57, -2.02], ["O", -1.92, 1.57, -2.02], ["O", -2.68, -1.53, 0.94], ["O", -2.68, 1.53, 0.94], ["Ga", 2.38, 0.0, -2.3]]}, "notes": {"on all the methods": ["These values are for this defect alone, spread at random, with no clusters or precipitates. The higher concentrations may be far more than the crystal can dissolve.", "Spin–orbit coupling is left out.", "In r²SCAN, the added resistivity at 1e20 per cm³ changes by 3.1% without the finest mesh of wavevectors, by relaxation times, and by 4% if the second neighbours' own force constants come from the strain alone.", "One of the pure crystal's shear moduli can be found from its long waves in two ways, which elasticity requires to agree. As speeds of sound, they differ by 8% in r²SCAN, probably from errors in the supercell's most distant force constants. ", "The pure crystal's own force constants and scattering rates were calculated once beforehand, in 1,291 core-hours, which the runs below leave out."]}, "run_times": ["r²SCAN relaxation in VASP (90 atoms): 1,042 s on 16 vCPUs (AMD EPYC).", "r²SCAN force constants in VASP, 6 runs (90 atoms): 1,359 to 2,441 s each on 16 vCPUs (AMD EPYC, Intel Xeon).", "the change in the force constants, and the supercell's stability, 4 runs: 2 s each on 4 vCPUs (AMD EPYC).", "r²SCAN relaxation in VASP, 2 runs (160 atoms): 603 to 2,080 s each on 32 vCPUs (AMD EPYC, Intel Xeon).", "r²SCAN force constants in VASP, 3 runs (160 atoms): 1,335 to 2,363 s each on 32 vCPUs (AMD EPYC, Intel Xeon).", "the T-matrix, and the Boltzmann equation in phono3py, 3 runs: 151 to 159 s each on 16 vCPUs (AMD EPYC).", "the scattering's phase shifts, for any resonances, 3 runs: 54 to 55 s each on 16 vCPUs (AMD EPYC).", "HSE06 relaxation in VASP (90 atoms): 1,843 s on 32 vCPUs (AMD EPYC).", "HSE06 force constants in VASP, 3 runs (90 atoms): 2,763 to 3,577 s each on 32 vCPUs (AMD EPYC, Intel Xeon).", "PBEsol relaxation in VASP (90 atoms): 351 s on 16 vCPUs (AMD EPYC).", "PBEsol force constants in VASP (90 atoms): 1,824 s on 16 vCPUs (AMD EPYC)."]}